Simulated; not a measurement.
{"formula": "La2Cu2O2TeS", "space_group": "P4mm", "property": "point defect", "of": {"defect": "F on Te's site"}, "method": {"name": "HSE06 supercell at one k-point, with the atoms held where r²SCAN left them after a search in PBEsol, and corrected for its size", "program": "VASP 6.6.1, with our DFT code for the band gap and the permittivities, and pydefect 0.10.1 for the correction"}, "notes": ["Charges from +1 to −1 were calculated, in a supercell of 64 atoms whose images lie 11.5 Å apart. There, at one mean-value k-point, away from Γ, VASP relaxed twelve defect structures with PBEsol, and then, with r²SCAN, the best at each charge that the defect held. A relaxation stops, often at its first step in the second functional, once it is predicted to gain under 4 meV more in the first or 8 meV in the second, and that gain is counted. One that runs out of steps may have up to 50 meV left. The size correction (after Kumagai and Oba) uses a static permittivity of 17 to 23 by axis.", "Only the nearest neighbours are listed, so longer bonds may be left out.", "The remaining notes are on the crystal's structure and ground state.", "r²SCAN puts Cu's and Ag's filled d levels too high, so such a compound's gap is typically 0.6 to 1.1 eV too narrow, and can close.", "With spin–orbit coupling a gap in r²SCAN is usually too narrow, so it needn't be nearer the real one than the gap without."], "caution": "Some of these results are doubtful; see the notes after them.", "structure": {"cell": {"a": 4.075, "c": 9.011}, "sites": [["La", "1a", 0, 0, 0], ["La", "1b", 0.5, 0.5, 0.2725], ["Cu", "2c", 0.5, 0, 0.6798], ["O", "2c", 0.5, 0, 0.1371], ["Te", "1a", 0, 0, 0.488], ["S", "1b", 0.5, 0.5, 0.8194]], "relaxed_in": "r²SCAN", "starting_structure": "a calculated one from the Open Quantum Materials Database"}, "values": {"host_band_gap_eV": 2.3, "stable_charges": [1, -1], "transition_levels": [{"charges": "+1/-1", "above_valence_band_eV": 0.86, "below_conduction_band_eV": 1.45}]}, "ground_state": {"method": "r²SCAN", "program": "our DFT code", "energy_above_hull_meV_per_atom": 25, "magnetic_order": "none"}, "notes_on_the_results": {"notes": ["VASP then ran HSE06 on three of the defect's structures and on the perfect cell, with the atoms held. Those are the states that were stable in r²SCAN or might become so, and the hybrid hasn't tested any other charge. The valence-band top is the perfect cell's highest level, moved by r²SCAN's step from its k-point to the true top, and the gap of 2.3 eV is HSE06's by our DFT code. These values leave out spin–orbit coupling, which narrows the ground state's gap by 0.13 eV.", "As the Fermi level rises through the gap, the defect's charge goes from +1 to −1. (+1/−1) lies 0.86 eV above the valence-band top and 1.45 eV below the conduction-band bottom. It takes more than one electron at once (negative U), and there the charge 0 lies 0.15 eV higher.", "Counting from the valence-band top, the study from r²SCAN's energies, in the same gap, has (+1/−1) at 0.74 eV.", "At a charge of +1, it has 4 La at 2.56 to 3.50 Å and 3 O at 2.75 to 3.07 Å, where Te had 4 Cu at 2.67 Å and 4 La at 3.47 Å (of which 4 Cu are now 3.34 to 4.08 Å away), and lies 1.1 Å off the site. At a charge of −1, it has 4 O at 2.67 to 2.86 Å and 5 La at 2.68 to 3.01 Å, where Te had 4 Cu at 2.67 Å and 4 La at 3.47 Å (of which 4 Cu are now 3.37 to 3.88 Å away), and lies 1.5 Å off the site, and 2 Cu atoms have moved 0.7 to 0.8 Å towards the defect's site.", "Much of the conduction-band bottom lies on La, whose 4f levels r²SCAN misplaces, so the defect's levels are less sure than usual."], "on_the_method": {"known_error": "Twenty donors' levels were 0.13 eV from measured ones on average, but the eight deeper than 0.1 eV were 0.3 off and the worst 1.2."}}, "run_times": {"this_property": ["Our DFT code, r²SCAN single point (8 atoms, 64 k-points): 10 s on 4 vCPUs (AMD EPYC).", "Our DFT code, HSE06 single point with band energies (8 atoms, 64 k-points, bands at 1 k-point): 45 s on 16 vCPUs (AMD EPYC).", "Our DFT code, r²SCAN single point with band energies (8 atoms, 128 k-points, bands at 4 k-points): 12 s on 4 vCPUs (AMD EPYC).", "Our DFT code, r²SCAN DFPT Γ-point phonons, permittivity and Born charges with their ground state (8 atoms, 100 k-points, 324-point k-mesh for the density and further k-points of its own for the field's response): 37 s on 16 vCPUs (AMD EPYC).", "pydefect, finite-size charge corrections, 12 runs: 2 to 3 s each on 4 vCPUs, summing to 31 s.", "Its runs, timed or not, include those on the perfect crystal, and the semilocal search for the defect's structures."]}}